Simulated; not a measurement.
{"formula": "BrCl3F4", "space_group": "P-1", "property": "band gap", "method": {"name": "HSE06, without phonons or spin–orbit coupling", "program": "dft", "known_error": "In our tests HSE06 closed several narrow gaps, of up to 0.3 eV, and an optical one of 0.75 eV. A zero can also be false where the real crystal has a lower symmetry."}, "notes": ["The calculation keeps the crystal's symmetry, so it could miss a gap that needs orbitals or charges to order, or atoms to pair."], "caution": "The crystal's structure or ground state is in some doubt; see the notes after the results.", "structure": {"cell": {"a": 4.478, "b": 8.281, "c": 9.81, "alpha": 115.4, "beta": 91.8, "gamma": 92.69}, "sites": [["Br", "2i", 0.1896, 0.335, 0.2666], ["Cl", "2i", 0.119, 0.5464, 0.9378], ["Cl", "2i", 0.2956, 0.0875, 0.7808], ["Cl", "2i", 0.5227, 0.21, 0.676], ["F", "2i", 0.1603, 0.1055, 0.1256], ["F", "2i", 0.2237, 0.5552, 0.4254], ["F", "2i", 0.2472, 0.2509, 0.398], ["F", "2i", 0.3206, 0.6634, 0.7436]], "relaxed_in": "r²SCAN+rVV10", "starting_structure": "a calculated one from the Alexandria database"}, "values": {"band_gap_eV": 0.0}, "ground_state": {"method": "r²SCAN+rVV10", "program": "dft", "energy_above_hull_meV_per_atom": 140, "band_gap_eV": 0.0, "magnetic_order": "none"}, "notes_on_the_results": {"notes": ["The remaining notes are on the crystal's structure and ground state.", "In our runs, under 1% of the halogen-rich crystals that began from a measured structure were metals without moments. So the real crystal may distort, split its valences or take moments, and have a gap, though HSE06 seldom opened one in such a metal's own structure."]}, "run_times": {"this_property": ["HSE06 single point with band energies (16 atoms, 54 k-points, bands at 11 k-points): 28 s on 32 vCPUs (AMD EPYC)."]}}